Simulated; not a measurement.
{"formula": "Dy3CuGeSe7", "space_group": "P6_3", "property": "point defect", "of": {"defect": "Ge vacancy"}, "method": {"name": "r²SCAN supercell at one k-point, searched from several starting structures in PBEsol, corrected for its size, and set against HSE06's band edges", "program": "VASP 6.6.1, with our DFT code for the band edges and the permittivity, and pydefect 0.10.1 for the correction"}, "notes": ["Charges from +2 to −4 were calculated, in a supercell of 48 atoms whose images lie 10.2 Å apart. There, at one mean-value k-point, away from Γ, VASP relaxed 44 defect structures with PBEsol, and then, with r²SCAN, the best at each charge that the defect held. A relaxation stops, often at its first step in the second functional, once it is predicted to gain under 4 meV more in the first or 8 meV in the second, and that gain is counted. One that runs out of steps may have up to 50 meV left. The size correction (after Kumagai and Oba) uses a static permittivity of 16.3 to 16.6 by axis.", "Aligned by the mean electrostatic potential, HSE06's valence-band top lies 0.38 eV below r²SCAN's, and its conduction-band bottom 0.18 eV above r²SCAN's, whose gap is 1.48 eV with the supercell's settings. The 4f electrons of Dy are held in the core, so any band edge, level or trapping that they would bring is left out. Unless it is said below, a deep level stays put while those edges move, so its depth changes by that edge's shift.", "At a charge of −2 or above, the vacancy's holes can bond the anions around it in many ways. So further starting structures brought those anions together, or moved one towards the empty site. The most promising new structures, if any, were also relaxed in r²SCAN, and count where it finds them clearly lower. A still lower one isn't ruled out.", "The remaining notes are on the crystal's structure and ground state.", "Dy is calculated as trivalent, with its 4f electrons held in the core, so their moment and levels are left out. Its PAW file is pslibrary's, regenerated with an added f projector that was set by agreement with VASP.", "r²SCAN puts Cu's and Ag's filled d levels too high, so such a compound's gap is typically 0.6 to 1.1 eV too narrow, and can close."], "caution": "Some of these results are doubtful; see the notes after them.", "structure": {"cell": {"a": 10.234, "c": 6.168}, "sites": [["Dy", "6c", 0.1411, 0.3574, 0], ["Cu", "2a", 0, 0, 0.4271], ["Ge", "2b", "1/3", "2/3", 0.5832], ["Se", "2b", "1/3", "2/3", 0.2031], ["Se", "6c", 0.0931, 0.5719, 0.746], ["Se", "6c", 0.107, 0.262, 0.4485]], "relaxed_in": "r²SCAN", "starting_structure": "a measured one from the Crystallography Open Database"}, "values": {"host_band_gap_eV": 2.04, "stable_charges": [2, 1, -2, -4], "further_charges_may_be_stable": true, "transition_levels": [{"charges": "+2/+1", "above_valence_band_eV": 0.65, "below_conduction_band_eV": 1.39}, {"charges": "+1/-2", "above_valence_band_eV": null, "below_conduction_band_eV": null}, {"charges": "-2/-4", "above_valence_band_eV": 1.38, "below_conduction_band_eV": 0.66}], "formation_energy_with_fermi_level_at_valence_band_top_eV": {"+2": 1.72, "+1": 2.37, "0": 3.26, "-2": 5.05, "-3": 6.48, "-4": 7.8}, "formation_energy_with_fermi_level_in_mid_gap_eV": 3.01, "growth_for_these_energies": {"favours_the_defect": "most", "chemical_potentials_from_elements_at_0_K_eV": {"Ge": 0.0}, "in_equilibrium_with": ["the phases into which the crystal would decompose, in its place", "elemental Ge"]}, "unpaired_electrons": {"+2": 0, "+1": 1, "-2": 0, "-4": 0}, "capture_of_a_carrier": {"charge_before": 1, "captures": "electron", "zero_phonon_line_eV": 1.14, "relaxation_energy_eV": 0.44, "mean_phonon_energy_meV": 15, "huang_rhys_factor": 29.7, "classical_barrier_to_nonradiative_capture_eV": 0.28, "emission_peak_if_radiative_eV": 0.7, "emission_width_at_300_K_eV": 0.36}}, "ground_state": {"method": "r²SCAN", "program": "our DFT code", "energy_above_hull_meV_per_atom": 7, "magnetic_order_without_4f_moments": "none"}, "notes_on_the_results": {"notes": ["The level (−2/−4) takes more than one electron at once, but there the charge −3 lies 0.06 eV higher, so near that a negative U isn't shown. It isn't clear whether one of its orbitals shifts with a band edge from r²SCAN to HSE06, which leaves its donor level and its acceptor level unsettled.", "At a charge of −4, its 4 nearest Se (at first 2.36 Å away) move about 0.05 Å outwards. At a charge of −2, its 4 nearest Se (at first 2.36 Å away) move by up to 0.2 Å outwards and 0.6 Å inwards, and two Se have formed a bond of 2.41 Å. At a charge of +1, with one unpaired electron and 64% of the atoms' spin on three Se, one Se atom nearby moves 2.3 Å, into the empty site, and then has 3 Se at 2.44 to 2.57 Å. At a charge of +2, one Se atom nearby moves 2.1 Å, into the empty site, and then has 3 Se at 2.41 Å.", "At a charge of 0 it or the atoms near it can rearrange, but the best such structure that was found misses being stable by 0.00 eV where it comes nearest: one Se atom nearby moves 1.9 Å, into the empty site, and then has 2 Se at 2.41 Å.", "These energies put the crystal 7 meV per atom above its competing phases of other formulas, which is within the functional's error, so it is taken as level with them, which narrows the chemical potentials' range or fixes them.", "At a charge of +1 the defect can capture an electron from the conduction-band bottom, which frees 1.14 eV. The atoms then move, by 5.7 amu^½ Å in mass-weighted distance, and give 0.44 eV to phonons, so the emission peaks at 0.70 eV. Of that relaxation, 0.09 eV is the correction for the cell's size, mostly for the ions' polarisation beyond it. The motion and its forces are only those within the cell. By the forces that set off that motion, the phonons' mean energy is 15 meV, and so the Huang–Rhys factor is 30. That makes the band 0.19 eV wide at half its height in the cold, and 0.36 eV at 300 K. The two states' parabolas cross 0.28 eV up, which is the classical barrier to capture without light. Any error in HSE06's gap passes into these energies. This capture is at the level (+1/0), 0.90 eV above the valence-band top and 1.14 eV below the conduction-band bottom. That isn't among the levels above, since the state at a charge of 0 misses being stable by 0.00 eV where it comes nearest. In that state, one Se atom nearby moves 1.9 Å, into the empty site, and then has 2 Se at 2.41 Å. Stiff modes rule the phonons' mean energy, so the Huang–Rhys factor is a lower bound. In our tests in GaN, this method's emission peaks were 0.15 to 0.9 eV too low.", "These numbers aren't settled, and are only for information. With the Fermi level at the valence-band top, the formation energy came out at 4.21 eV at a charge of −1. Counted from the valence-band top, the runs put the level (+1/−2) at 0.89 eV.", "With the Fermi level less than 0.08 eV below the conduction-band bottom its energy is below zero, so it would form until it had pushed the Fermi level back.", "The size correction reaches 2.3 eV, so the energy at a charge of −4 is less sure. At a charge of +1 and +2 it has in effect become Se on Ge's site beside a vacancy of Se. No barrier to that change was calculated, so a plain vacancy may persist, with other levels. Only the nearest neighbours are listed, so longer bonds may be left out."], "on_the_method": {"known_error": "This sort of defect wasn't checked systematically, but donors' levels deeper than 0.1 eV were 0.4 eV from measured ones on average, and anion vacancies' 0.6 eV; formation energies were 0.5 eV off for Schottky and Frenkel pairs, nearly all in halides, and a like calculation of neutral oxygen vacancies was 0.8 eV off."}}, "run_times": {"this_property": ["Our DFT code, r²SCAN single point (24 atoms, 36 k-points): 47 s on 4 vCPUs (AMD EPYC).", "Our DFT code, HSE06 single point with band energies (24 atoms, 45 k-points, bands at 2 k-points): 5.0 min on 32 vCPUs (AMD EPYC).", "Our DFT code, r²SCAN single point with band energies (24 atoms, 45 k-points, bands at 4 k-points): 56 s on 4 vCPUs (AMD EPYC).", "Our DFT code, r²SCAN DFPT Γ-point phonons, permittivity and Born charges with their ground state (24 atoms, 45 k-points, 288-point k-mesh for the field's response in a reduced basis): 59 min on 16 vCPUs (AMD EPYC).", "pydefect, finite-size charge corrections, 48 runs: 2 to 4 s each on 4 vCPUs (AMD EPYC), summing to 2.1 min.", "Its runs, timed or not, include those on the perfect crystal, and any on an element, but not those behind its hull of competing phases."]}}